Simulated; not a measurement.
{"series": "Responses to fields and strains: Fluorite oxides with 2 Ca on cation sites and 2 anion vacancies, in a cell of 32 formula units, as a (111) film at +2% strain", "what_changes": "the host", "about": "These values are gathered from the members' own records, and the series may have further members that aren't given here. A pair of members is compared in the methods that have both. The methods disagree on it if two put it in opposite orders, each by more than any stated margin, and it's otherwise too close to tell if one is within that margin. Signs are counted likewise. A percentage is null where the mean size is within the margin. Agreement between methods doesn't show that they're right.", "quantities": [{"quantity": "the polar phase's static permittivity normal to the film", "methods_and_checks": ["DFT, for one domain at 0 K, from structures that the learned potential PET-MAD proposed. Each functional has its own relaxations. Against measurements, the static permittivity of stress-free cells in r²SCAN+rVV10 had errors of −31 to +145% (8 values) in HfO2 and its alloys and −11 to +27% (6 values) in ZrO2 and its alloys."], "members": [{"member": "Hf0.5Zr0.5O2", "r²SCAN+rVV10": 26.3, "r²SCAN": 26.7, "PBEsol": 28.3, "LDA": 26.1}, {"member": "HfO2", "r²SCAN+rVV10": 23.4, "r²SCAN": 23.6, "PBEsol": 24.9, "LDA": 25.5}, {"member": "ZrO2", "note": "No value in r²SCAN+rVV10. It relaxed to a structure nearer to the tetragonal phase."}], "agreement": {"margin": 0.3, "all methods": {"on_each_member's_sign": {"agree": 2, "disagree": 0}, "on_each_pair's_order": {"agree": 1, "disagree": 0}}, "r²SCAN against r²SCAN+rVV10": {"on_each_member's_sign": {"agree": 2, "disagree": 0}, "on_each_pair's_order": {"agree": 1, "disagree": 0}, "mean_difference": 0.3, "mean_absolute_difference_as_percent_of_the_mean_size": 1.2, "mean_absolute_difference_in_changes_between_members_as_percent_of_their_mean_size": 6.9}, "PBEsol against r²SCAN+rVV10": {"on_each_member's_sign": {"agree": 2, "disagree": 0}, "on_each_pair's_order": {"agree": 1, "disagree": 0}, "mean_difference": 1.75, "mean_absolute_difference_as_percent_of_the_mean_size": 7.0, "mean_absolute_difference_in_changes_between_members_as_percent_of_their_mean_size": 17.2}, "LDA against r²SCAN+rVV10": {"on_each_member's_sign": {"agree": 2, "disagree": 0}, "on_each_pair's_order": {"agree": 1, "disagree": 0}, "mean_difference": 0.95, "mean_absolute_difference_as_percent_of_the_mean_size": 4.6, "mean_absolute_difference_in_changes_between_members_as_percent_of_their_mean_size": 79.3}}}, {"quantity": "the polar phase's e33, in C/m²", "methods_and_checks": ["DFT, for one domain at 0 K, from structures that the learned potential PET-MAD proposed. Each functional has its own relaxations. Signs are for an axis along the polarisation, as counted from the fluorite structure. This quantity wasn't checked against measurements in HfO2 or ZrO2."], "members": [{"member": "Hf0.5Zr0.5O2", "PBEsol": -0.79, "LDA": -0.78}, {"member": "HfO2", "r²SCAN": -1.13, "PBEsol": -1.0, "LDA": -0.88}, {"member": "ZrO2", "note": "No value in r²SCAN+rVV10. It relaxed to a structure nearer to the tetragonal phase."}]}, {"quantity": "the polar phase's d33 with its plane clamped, in pm/V", "methods_and_checks": ["DFT, for one domain at 0 K, from structures that the learned potential PET-MAD proposed. Each functional has its own relaxations. Signs are for an axis along the polarisation, as counted from the fluorite structure. This quantity wasn't checked against measurements in HfO2 or ZrO2."], "members": [{"member": "Hf0.5Zr0.5O2", "r²SCAN": 3.09, "PBEsol": 4.75, "LDA": 3.26}, {"member": "HfO2", "r²SCAN": 1.36, "PBEsol": 2.71, "LDA": 6.01}, {"member": "ZrO2", "note": "No value in r²SCAN+rVV10. It relaxed to a structure nearer to the tetragonal phase."}]}, {"quantity": "the tetragonal phase's static permittivity normal to the film, with its fourfold axis at about 55° to the film's normal", "methods_and_checks": ["DFT, for one domain at 0 K, from structures that the learned potential PET-MAD proposed. Each functional has its own relaxations. Against measurements, the static permittivity of stress-free cells in r²SCAN+rVV10 had errors of −31 to +145% (8 values) in HfO2 and its alloys and −11 to +27% (6 values) in ZrO2 and its alloys."], "members": [{"member": "Hf0.5Zr0.5O2", "note": "In every method the tetragonal cell has distorted with the cell's own period, and only 22 to 31% of the Hf and Zr that could have eight bonds keep them. That can halve its permittivity.", "r²SCAN+rVV10": 23.9, "r²SCAN": 26.9, "PBEsol": 25.4, "LDA": 23.9}, {"member": "HfO2", "note": "In every method the tetragonal cell has distorted with the cell's own period, and only 18 to 27% of the Hf and Zr that could have eight bonds keep them. That can halve its permittivity.", "r²SCAN+rVV10": 22.7, "r²SCAN": 23.2, "PBEsol": 24.3, "LDA": 23.3}, {"member": "ZrO2", "note": "In every method the tetragonal cell has distorted with the cell's own period, and only 36 to 40% of the Hf and Zr that could have eight bonds keep them. That can halve its permittivity.", "r²SCAN+rVV10": 26.3, "r²SCAN": 27.1, "PBEsol": 27.8}], "agreement": {"margin": 0.3, "all methods": {"on_each_member's_sign": {"agree": 3, "disagree": 0}, "on_each_pair's_order": {"agree": 2, "disagree": 0, "too_close_to_tell": 1}}, "r²SCAN against r²SCAN+rVV10": {"on_each_member's_sign": {"agree": 3, "disagree": 0}, "on_each_pair's_order": {"agree": 2, "disagree": 0, "too_close_to_tell": 1}, "mean_difference": 1.43, "mean_absolute_difference_as_percent_of_the_mean_size": 5.9, "mean_absolute_difference_in_changes_between_members_as_percent_of_their_mean_size": 69.4}, "PBEsol against r²SCAN+rVV10": {"on_each_member's_sign": {"agree": 3, "disagree": 0}, "on_each_pair's_order": {"agree": 3, "disagree": 0}, "mean_difference": 1.53, "mean_absolute_difference_as_percent_of_the_mean_size": 6.3, "mean_absolute_difference_in_changes_between_members_as_percent_of_their_mean_size": 2.8}, "LDA against r²SCAN+rVV10": {"on_each_member's_sign": {"agree": 2, "disagree": 0}, "on_each_pair's_order": {"agree": 1, "disagree": 0}, "mean_difference": 0.3, "mean_absolute_difference_as_percent_of_the_mean_size": 1.3, "mean_absolute_difference_in_changes_between_members_as_percent_of_their_mean_size": 50.0}}}, {"quantity": "the monoclinic phase's static permittivity normal to the film, with its long axis (when stress-free) at about 55° to the film's normal, its twofold axis at about 55° to the film's normal and the normal within its obtuse angle", "methods_and_checks": ["DFT, for one domain at 0 K, from structures that the learned potential PET-MAD proposed. Each functional has its own relaxations. Against measurements, the static permittivity of stress-free cells in r²SCAN+rVV10 had errors of −31 to +145% (8 values) in HfO2 and its alloys and −11 to +27% (6 values) in ZrO2 and its alloys."], "members": [{"member": "Hf0.5Zr0.5O2", "r²SCAN+rVV10": 20.0, "r²SCAN": 20.4, "PBEsol": 20.8, "LDA": 19.6}, {"member": "HfO2", "r²SCAN+rVV10": 18.2, "r²SCAN": 18.5, "PBEsol": 19.0, "LDA": 18.1}, {"member": "ZrO2", "r²SCAN+rVV10": 21.2, "r²SCAN": 21.6, "PBEsol": 22.0}], "agreement": {"margin": 0.2, "all methods": {"on_each_member's_sign": {"agree": 3, "disagree": 0}, "on_each_pair's_order": {"agree": 3, "disagree": 0}}, "r²SCAN against r²SCAN+rVV10": {"on_each_member's_sign": {"agree": 3, "disagree": 0}, "on_each_pair's_order": {"agree": 3, "disagree": 0}, "mean_difference": 0.367, "mean_absolute_difference_as_percent_of_the_mean_size": 1.9, "mean_absolute_difference_in_changes_between_members_as_percent_of_their_mean_size": 3.3}, "PBEsol against r²SCAN+rVV10": {"on_each_member's_sign": {"agree": 3, "disagree": 0}, "on_each_pair's_order": {"agree": 3, "disagree": 0}, "mean_difference": 0.8, "mean_absolute_difference_as_percent_of_the_mean_size": 4.0, "mean_absolute_difference_in_changes_between_members_as_percent_of_their_mean_size": 0.0}, "LDA against r²SCAN+rVV10": {"on_each_member's_sign": {"agree": 2, "disagree": 0}, "on_each_pair's_order": {"agree": 1, "disagree": 0}, "mean_difference": -0.25, "mean_absolute_difference_as_percent_of_the_mean_size": 1.3, "mean_absolute_difference_in_changes_between_members_as_percent_of_their_mean_size": 16.7}}}]}